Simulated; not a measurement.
{"what": "the Si 2p and O 1s XPS lines at a defect", "defect": "a vacancy of O", "place": "6.2 Å into the amorphous SiO₂ from interface 1, monoclinic HfO₂(001) under amorphous SiO₂", "stack": "monoclinic HfO₂(001) on amorphous SiO₂", "series": ["XPS lines: the O vacancy in a stack of monoclinic HfO₂(001) on amorphous SiO₂, by its depth at interface 1, monoclinic HfO₂(001) under amorphous SiO₂"], "model": "The clean cell has 267 atoms and is 11.5 × 11.6 Å in the plane. It repeats 13 Å of monoclinic HfO₂ and 14 Å of amorphous SiO₂, with no vacuum. The periodic stack has 13 Å of monoclinic HfO₂(001), at its own lattice, and 14 Å of amorphous SiO₂, with two abrupt interfaces and no hydrogen. The glass was melted and quenched between the crystal's faces, with springs to keep the crystal whole, on the learned potential NEP89, and then annealed on the learned potential PET-MAD, while a restraint kept the layers from polarising along the normal. This one was chosen from 8 that r²SCAN relaxed, by their energies, gaps, built-in fields and odd coordinations. r²SCAN aged it by keeping whichever of 377 local disturbances lowered it, and relaxed its atoms and its period. It is one model of many possible local structures.", "method": "XPS binding energies by ΔSCF in VASP 6.6.1, with plane waves to 420 eV and PAW potentials, in the screened hybrid HSE06, the meta-GGA r²SCAN and the GGA PBEsol, each self-consistent. A binding energy is the total energy with one core electron taken from one atom, less the ground state's, with the atoms held. The valence electrons relax about the hole. The hole is spherical and has no spin, and the other core electrons are frozen, so there are no multiplets, spin–orbit splittings, satellites or widths. The structures were relaxed beforehand in our DFT code's HSE06. The runs have the one k-point (¼, ¼, ¼). The electron leaves the cell, and the hole's periodic images are removed by this study's own solution of Komsa and Pasquarello's model, with the layers' calculated optical permittivities. That leaves a lone hole at its nearest interface, with the thick layer on each side going on for ever, and with any layer of under 8.5 Å between them as it is. No layer has free carriers. The defect has the lowest form that a search found near its site, from starts that were built by rule or proposed by learned potentials. It's named as it was built, and its bonds show what it became. Only a few of the added and near atoms have a hole. Most near ones were picked for a bond to an added atom or for the largest change of their potential in our DFT code, so they aren't typical. Each charge has the spin that a search for lower electronic states found in our DFT code, and keeps it with the hole. Of the charges that stayed at the defect, those given are up to three that HSE06 has lowest as the Fermi level crosses the gap of monoclinic HfO₂, with the one at its top, and the neutral one of a bare O vacancy. None under −4 was tried, and those over +4 only for some impurities and added protons. The defect's own images are removed by that model too, with static permittivities, and its cell is lined up with the clean stack at the far atoms. The PAW files are Hf_sv_GW, O and Si_GW. VASP's warning from BRMIX comes once, as a charged cell's run starts from neutral atoms' densities, and is harmless there. Where mixing didn't settle, a run went on by direct minimisation, and any error from FEXCP is that first try's.", "known_errors": "Against measurements, this study's HSE06 values (r²SCAN's at metals) were off on average by 0.32 eV (28.4%) in 55 shifts of atoms at interfaces or defects (with the right sign in 50 of the 51 of 0.3 eV or more), 0.33 eV (12.1%) in 16 shifts between layers (with the right sign in 16 of the 16 of 0.3 eV or more) and 0.42 eV (42% of a typical shift of 1 eV) in 38 lines counted from another element's or from a metal's Fermi level. Our marks are 25% with nine right signs in ten for each of the first two groups, and 0.5 eV for the third. By those, the first misses. Without GeO₂'s values, whose miss led us to change Ge's PAW file, the first group was 0.29 eV (26.6%) off, and the first misses. 49 more measured values have no calculated one. A measured peak's assignment to a bonding is itself often inferred, and some were measured on another shell, as Ga's and Ge's 3d. Of the shifts in the first two groups, Si's 36 were 0.20 eV (10.8%) off; O's 12 were 0.50 eV (32.1%) off. As a test of the frozen core, HSE06's shifts between gas molecules were set against all-electron ΔSCF in PySCF: Si 2p was, on average over 5 shifts, 0.26 eV (12%) too large; O 1s was, on average over 15 shifts, 0.02 eV (1%) off. In r²SCAN, a cell of twice the area moved six shifts in three clean stacks by up to 0.04 eV (4% of a shift of 1 eV), and a 4 × 4 mesh of k-points by up to 0.01. A shift between two layers includes this model's interface dipole. Its error can only be judged from the band offsets, which have the functional's own error too. In our DFT code's HSE06 its barrier for holes from monoclinic HfO₂ into amorphous SiO₂, as a mean over its interfaces, is 0.44 eV (43%) under the median of 2 laboratories' measurements. Over this study's defects the size checks average 0.02, 0.03 and 0.07 eV at charges 0, ±1 and ±2 (about 9, 3 and 6% of the initial-state changes), though far-reaching forms have none. At ±3 and ±4, where few have one, the correction for the defect's images averages 0.4 eV (25%). No higher charge has one, so those are the least sure. ", "notes": ["With the defect in charge +2, 4 bonds beyond the defect's own atoms have formed or broken, so the changes include a rearrangement of the stack."], "conventions": "A shift is positive where the binding energy is higher, and counts from a layer's mean line in the clean stack: Si 2p from that of the amorphous SiO₂ and O 1s from that of the monoclinic HfO₂. A mean line is that of the layer's regular inner atoms, with their mean initial state and the mean screening of up to three of them. A shift's initial-state part is that of the core's Kohn–Sham level in the ground state, and its final-state part is the rest, which comes from how the hole is screened. Each binding energy is calculated as a difference from the same line in a gas, and put on an absolute scale by the measured Si 2p at 107.3 eV in SiH₄ (as given in Ozaki, arXiv:1607.05544, 2016) and O 1s at 539.9 eV in H₂O (as given in Huang, J. Chem. Theory Comput., 20, 7990, 2024). A shift uses no measured value. The valence edge of monoclinic HfO₂ is its bulk's, at the layer's middle in the clean stack, in each functional's own bands, and a crystal's includes spin–orbit coupling. Its distance from this cell's last filled level is our DFT code's, with r²SCAN's for PBEsol. A measurement from the Fermi level is higher by that level's height over the edge. An IAO charge is an atom's charge in our DFT code's intrinsic atomic orbitals, in HSE06, without the hole. Atoms keep their numbers in the clean stack. A depth counts from the plane that divides two layers, which an interface's own atoms can lie on either side of. Interface 1 is monoclinic HfO₂(001) under amorphous SiO₂. Interface 2 is monoclinic HfO₂(001) over amorphous SiO₂. Added atoms follow the last. A change is an atom's binding energy with the defect, less its own in the clean stack. Places in Å count from the defect's centre, with z across the layers. In the model of the images the defect is three Gaussian charges of either sign, at that centre and 4 Å above and below it, which add up to its own and are fitted to the far atoms' levels. A size check is what a cell of twice the area, relaxed again, would add to a line's initial-state part, going by the potential at that atom in our DFT code's HSE06. The values don't include it.", "mean_lines_of_the_clean_stack": [{"line": "O 1s", "layer": "monoclinic HfO₂", "inner_atoms": 50, "of_which_a_hole_counts_in_the_mean": 3, "shift_eV": "the zero", "O 1s binding energy from the valence edge of monoclinic HfO₂, eV": {"HSE06": 527.41, "r²SCAN": 528.12, "PBEsol": 528.53}, "standard_deviation_of_their_initial_state_shifts_in_PBEsol_eV": 0.21, "slope_of_the_layer's_initial_state_shifts_along_z_in_PBEsol_eV_per_nm": 0.04, "part of the line that is screening by the other layers, in the continuum model, eV": 0.05}, {"line": "Si 2p", "layer": "amorphous SiO₂", "inner_atoms": 20, "of_which_a_hole_counts_in_the_mean": 3, "shift_eV": "the zero", "Si 2p binding energy from the valence edge of monoclinic HfO₂, eV": {"HSE06": 100.25, "r²SCAN": 100.96, "PBEsol": 101.05}, "standard_deviation_of_their_initial_state_shifts_in_PBEsol_eV": 0.18, "slope_of_the_layer's_initial_state_shifts_along_z_in_PBEsol_eV_per_nm": 0.07, "part of the line that is screening by the other layers, in the continuum model, eV": -0.1}, {"line": "O 1s", "layer": "amorphous SiO₂", "inner_atoms": 38, "of_which_a_hole_counts_in_the_mean": 3, "shift_eV": {"HSE06": 1.82, "r²SCAN": 1.88, "PBEsol": 1.8}, "O 1s binding energy from the valence edge of monoclinic HfO₂, eV": {"HSE06": 529.23, "r²SCAN": 530.0, "PBEsol": 530.33}, "standard_deviation_of_their_initial_state_shifts_in_PBEsol_eV": 0.17, "slope_of_the_layer's_initial_state_shifts_along_z_in_PBEsol_eV_per_nm": 0.07, "part of the line that is screening by the other layers, in the continuum model, eV": -0.1}], "the_same_atoms_in_the_clean_stack": [{"atom": "Si176", "place": "6.6 Å into the amorphous SiO₂ from interface 2", "bonds_angstrom": {"O210": 1.602, "O257": 1.609, "O201": 1.614, "O222": 1.628}, "iao_charge": 1.84, "Si 2p shift, eV": {"HSE06": -0.31, "r²SCAN": -0.32, "PBEsol": -0.3}, "parts_of_PBEsol's_shift_eV": {"initial_state": -0.26, "final_state": -0.04}}, {"atom": "Si165", "place": "4.9 Å into the amorphous SiO₂ from interface 1", "bonds_angstrom": {"O246": 1.598, "O257": 1.613, "O231": 1.623, "O221": 1.626}, "iao_charge": 1.84, "Si 2p shift, eV": {"HSE06": -0.18, "r²SCAN": -0.19, "PBEsol": -0.17}, "parts_of_PBEsol's_shift_eV": {"initial_state": -0.14, "final_state": -0.03}}, {"atom": "O150", "place": "3.9 Å into the amorphous SiO₂ from interface 2", "bonds_angstrom": {"Si182": 1.634, "Si154": 1.636}, "bond_angles_degrees": [138], "iao_charge": -0.92, "O 1s shift, eV": {"HSE06": 1.83, "r²SCAN": 1.88, "PBEsol": 1.78}, "parts_of_PBEsol's_shift_eV": {"initial_state": 0.27, "final_state": 1.51}}], "with_the_defect": [{"charge": "+2", "net_spin_moment_mu_B": 0, "Fermi levels at which our DFT code's HSE06 has it lowest of the charges that stayed at the defect, in eV over the valence edge of monoclinic HfO₂ where that layer comes nearest, in a gap of 5.68 eV": [0.0, 3.4], "place": "6.2 Å into the amorphous SiO₂ from interface 1", "new_bonds_angstrom": {"O150–Si176": 1.79, "Si165–O194": 1.62, "Si184–O255": 1.61}, "broken_bonds_angstrom": {"Hf45–O255": 3.68, "Hf50–O255": 4.03, "Si184–O194": 3.47}, "atoms_with_a_hole": [{"atom": "Si176", "which": "2.3 Å from the defect's centre", "place": "6.2 Å into the amorphous SiO₂ from interface 2", "bonds_angstrom": {"O201": 1.577, "O222": 1.604, "O210": 1.623, "O150": 1.793}, "iao_charge": 1.84, "Si 2p shift, eV": {"HSE06": 1.89, "r²SCAN": 1.84, "PBEsol": 1.79}, "parts_of_PBEsol's_shift_eV": {"initial_state": 1.94, "final_state": -0.15}, "change_eV": {"HSE06": 2.2, "r²SCAN": 2.16, "PBEsol": 2.09}, "parts_of_PBEsol's_change_eV": {"initial_state": 2.2, "final_state": -0.11}, "size_check_eV": 0.03}, {"atom": "Si165", "which": "2.3 Å from the defect's centre", "place": "4.2 Å into the amorphous SiO₂ from interface 1", "bonds_angstrom": {"O246": 1.608, "O194": 1.616, "O221": 1.618, "O231": 1.629}, "iao_charge": 1.85, "Si 2p shift, eV": {"HSE06": 0.75, "r²SCAN": 0.73, "PBEsol": 0.72}, "parts_of_PBEsol's_shift_eV": {"initial_state": 0.82, "final_state": -0.1}, "change_eV": {"HSE06": 0.93, "r²SCAN": 0.92, "PBEsol": 0.89}, "parts_of_PBEsol's_change_eV": {"initial_state": 0.97, "final_state": -0.08}, "size_check_eV": -0.03}, {"atom": "O150", "which": "3.9 Å from the defect's centre", "place": "4.8 Å into the amorphous SiO₂ from interface 2", "bonds_angstrom": {"Si176": 1.793, "Si182": 1.806, "Si154": 1.838}, "bond_angles_degrees": [86, 125, 125], "iao_charge": -0.84, "O 1s shift, eV": {"HSE06": 4.66, "r²SCAN": 4.67, "PBEsol": 4.49}, "parts_of_PBEsol's_shift_eV": {"initial_state": 3.36, "final_state": 1.13}, "change_eV": {"HSE06": 2.83, "r²SCAN": 2.79, "PBEsol": 2.71}, "parts_of_PBEsol's_change_eV": {"initial_state": 3.09, "final_state": -0.38}, "size_check_eV": 0.04}], "near_atoms_angstrom": {"O231": [0.0, -0.78, -1.92], "O222": [0.23, 0.9, 1.88], "O221": [-0.17, 1.85, -1.24], "Si176": [1.68, 0.91, 1.2], "Si165": [-0.86, 0.6, -2.0], "O210": [2.24, -0.54, 0.72], "O246": [-2.25, 0.35, -1.23], "O201": [1.99, 2.04, 0.13], "Si167": [1.3, 2.52, -1.3], "O198": [0.19, -1.61, 2.7], "Si156": [-0.08, -0.09, 3.16], "Si186": [-0.28, -2.2, -2.64], "Si175": [-3.64, 0.76, -0.55], "O194": [-0.96, 0.91, -3.59], "O192": [-1.49, -2.96, -1.92], "O199": [1.88, 2.0, -2.7], "Si154": [3.27, -0.83, 1.94], "O150": [2.79, 0.81, 2.6]}, "PBEsol's initial-state changes of the near atoms' lines, with no hole, eV": {"O231 1s": 0.76, "O222 1s": 1.75, "O221 1s": 0.93, "Si176 2p": 2.2, "Si165 2p": 0.97, "O210 1s": 1.69, "O246 1s": 0.73, "O201 1s": 1.62, "Si167 2p": 1.0, "O198 1s": 1.17, "Si156 2p": 1.4, "Si186 2p": 0.62, "Si175 2p": 0.76, "O194 1s": 0.08, "O192 1s": 0.55, "O199 1s": 0.82, "Si154 2p": 2.02}}, {"charge": "0", "net_spin_moment_mu_B": 0, "Fermi levels at which our DFT code's HSE06 has it lowest of the charges that stayed at the defect, in eV over the valence edge of monoclinic HfO₂ where that layer comes nearest, in a gap of 5.68 eV": [3.42, 5.68], "place": "6.2 Å into the amorphous SiO₂ from interface 1", "new_bonds_angstrom": {"Si165–Si176": 2.32}, "atoms_with_a_hole": [{"atom": "Si176", "which": "1.4 Å from the defect's centre", "place": "6.7 Å into the amorphous SiO₂ from interface 2", "bonds_angstrom": {"O210": 1.622, "O201": 1.636, "O222": 1.638, "Si165": 2.323}, "iao_charge": 1.37, "Si 2p shift, eV": {"HSE06": -1.06, "r²SCAN": -1.11, "PBEsol": -0.99}, "parts_of_PBEsol's_shift_eV": {"initial_state": -0.57, "final_state": -0.42}, "change_eV": {"HSE06": -0.74, "r²SCAN": -0.79, "PBEsol": -0.69}, "parts_of_PBEsol's_change_eV": {"initial_state": -0.31, "final_state": -0.38}, "size_check_eV": 0.02}, {"atom": "Si165", "which": "1.3 Å from the defect's centre", "place": "5.2 Å into the amorphous SiO₂ from interface 1", "bonds_angstrom": {"O246": 1.616, "O231": 1.629, "O221": 1.648, "Si176": 2.323}, "iao_charge": 1.41, "Si 2p shift, eV": {"HSE06": -0.85, "r²SCAN": -0.9, "PBEsol": -0.79}, "parts_of_PBEsol's_shift_eV": {"initial_state": -0.39, "final_state": -0.4}, "change_eV": {"HSE06": -0.66, "r²SCAN": -0.71, "PBEsol": -0.62}, "parts_of_PBEsol's_change_eV": {"initial_state": -0.24, "final_state": -0.38}, "size_check_eV": -0.01}, {"atom": "O150", "which": "4.6 Å from the defect's centre", "place": "4.1 Å into the amorphous SiO₂ from interface 2", "bonds_angstrom": {"Si182": 1.635, "Si154": 1.638}, "bond_angles_degrees": [136], "iao_charge": -0.92, "O 1s shift, eV": {"HSE06": 1.77, "r²SCAN": 1.83, "PBEsol": 1.73}, "parts_of_PBEsol's_shift_eV": {"initial_state": 0.22, "final_state": 1.51}, "change_eV": {"HSE06": -0.05, "r²SCAN": -0.05, "PBEsol": -0.05}, "parts_of_PBEsol's_change_eV": {"initial_state": -0.05, "final_state": 0.0}, "size_check_eV": 0.0}], "near_atoms_angstrom": {"Si165": [-0.59, 0.47, -1.06], "Si176": [0.98, 0.72, 0.63], "O231": [-0.08, -0.64, -2.13], "O246": [-2.16, 0.24, -0.76], "O222": [0.22, 1.04, 2.05], "O210": [2.16, -0.34, 0.95], "O221": [-0.36, 2.01, -1.62], "O201": [1.69, 2.04, -0.03], "O198": [0.14, -1.54, 2.73], "Si167": [1.15, 2.63, -1.46], "Si156": [-0.05, -0.01, 3.24], "Si186": [-0.33, -2.12, -2.71], "O192": [-1.5, -2.82, -1.86], "Si175": [-3.68, 0.67, -0.4], "Si154": [3.2, -0.64, 2.16], "O199": [1.9, 2.11, -2.77], "O225": [-1.0, -3.91, 0.41], "O150": [3.19, 0.61, 3.22]}, "PBEsol's initial-state changes of the near atoms' lines, with no hole, eV": {"Si165 2p": -0.24, "Si176 2p": -0.31, "O231 1s": 0.06, "O246 1s": 0.1, "O222 1s": 0.01, "O210 1s": 0.05, "O221 1s": -0.09, "O201 1s": -0.15, "O198 1s": 0.02, "Si167 2p": -0.11, "Si156 2p": -0.02, "Si186 2p": 0.01, "O192 1s": 0.0, "Si175 2p": 0.09, "Si154 2p": 0.01, "O199 1s": -0.03, "O225 1s": 0.07}}], "agreement_of_the_functionals_on_the_changes": {"margin": 0.1, "all methods": {"on_each_atom's_sign": {"agree": 5, "disagree": 0, "too_close_to_tell": 1}, "on_each_pair's_order": {"agree": 14, "disagree": 0, "too_close_to_tell": 1}}, "r²SCAN against HSE06": {"on_each_atom's_sign": {"agree": 5, "disagree": 0, "too_close_to_tell": 1}, "on_each_pair's_order": {"agree": 14, "disagree": 0, "too_close_to_tell": 1}, "mean_difference": -0.0317, "mean_absolute_difference_as_percent_of_the_mean_size": 2.6, "mean_absolute_difference_in_changes_between_atoms_as_percent_of_their_mean_size": 1.3}, "PBEsol against HSE06": {"on_each_atom's_sign": {"agree": 5, "disagree": 0, "too_close_to_tell": 1}, "on_each_pair's_order": {"agree": 14, "disagree": 0, "too_close_to_tell": 1}, "mean_difference": -0.03, "mean_absolute_difference_as_percent_of_the_mean_size": 4.9, "mean_absolute_difference_in_changes_between_atoms_as_percent_of_their_mean_size": 4.9}}, "median minutes for one hole on 32 CPUs, with each functional starting from the last one's orbitals": {"PBEsol": 7.5, "r²SCAN": 8.3, "HSE06": 41.7}, "run_times": ["single points of the ground state in VASP, in PBEsol, then r²SCAN, then HSE06, 3 runs (266 to 267 atoms): 4,420 to 5,750 s each on 32 vCPUs (AMD EPYC, Intel Xeon).", "single points with a core hole in VASP, in PBEsol, then r²SCAN, then HSE06, 18 runs (266 to 267 atoms): 2,412 to 4,860 s each on 32 vCPUs (AMD EPYC, Intel Xeon)."]}